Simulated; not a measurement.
{"formula": "Li2CN2", "space_group": "I4/mmm", "property": "point defect", "of": {"defect": "interstitial H"}, "method": {"name": "HSE06 supercell at one k-point, with the atoms held where r²SCAN left them after a search in PBEsol, and corrected for its size", "program": "VASP 6.6.1, with our DFT code for the band gap and the permittivities, and pydefect 0.10.1 for the correction", "known_error": "Hydrogen's levels were 0.09 eV from measured ones on average in eight semiconductors, though in wide gaps it came out deep where a shallow state is also seen."}, "notes": ["Charges from +1 to −1 were calculated, in a supercell of 80 atoms whose images lie 10.3 Å apart. There, at one mean-value k-point, away from Γ, VASP relaxed eight defect structures with PBEsol, and then, with r²SCAN, the best at each charge that the defect held. A relaxation stops, often at its first step in the second functional, once it is predicted to gain under 4 meV more in the first or 8 meV in the second, and that gain is counted. One that runs out of steps may have up to 50 meV left. The size correction (after Kumagai and Oba) uses a static permittivity of 4.0 to 7.0 by axis.", "Only its likeliest places were calculated, so a lower one may have been missed. Only the nearest neighbours are listed, so longer bonds may be left out.", "The remaining notes are on the crystal's structure and ground state.", "The gap in r²SCAN is typically 20 to 30% too narrow, by our tests."], "caution": "Some of these results are doubtful; see the notes after them.", "structure": {"cell": {"a": 3.656, "c": 8.705}, "sites": [["Li", "4d", 0, 0.5, 0.25], ["C", "2a", 0, 0, 0], ["N", "4e", 0, 0, 0.141]], "relaxed_in": "r²SCAN", "starting_structure": "a measured one from the Crystallography Open Database"}, "values": {"host_band_gap_eV": 4.89, "stable_charges": [1, -1], "transition_levels": [{"charges": "+1/-1", "above_valence_band_eV": 2.87, "below_conduction_band_eV": 2.03}]}, "ground_state": {"method": "r²SCAN", "program": "our DFT code", "energy_above_hull_meV_per_atom": 0, "magnetic_order": "none"}, "notes_on_the_results": {"notes": ["VASP then ran HSE06 on three of the defect's structures and on the perfect cell, with the atoms held. Those are the states that were stable in r²SCAN or might become so, and the hybrid hasn't tested any other charge. The valence-band top is the perfect cell's highest level, moved by r²SCAN's step from its k-point to the true top, and the gap of 4.9 eV is HSE06's by our DFT code.", "As the Fermi level rises through the gap, the defect's charge goes from +1 to −1. (+1/−1) lies 2.87 eV above the valence-band top and 2.03 eV below the conduction-band bottom. It takes more than one electron at once (negative U), and there the charge 0 lies 0.72 eV higher.", "Counting from the valence-band top, the study from r²SCAN's energies, in the same gap, has (+1/−1) at 2.78 eV.", "At a charge of +1, it has 1 N at 1.04 Å, and one Li atom has moved 1.1 Å away from it. At a charge of −1, it has 1 C at 1.18 Å.", "HSE06 often makes so wide a gap too narrow, by a few tenths of an eV or, in the widest, by over 2 eV, so levels may lie further from one edge or both than is given, and one just inside the true gap may be missed.", "The remaining notes are on the crystal's structure and ground state.", "Learned potentials relaxed some other structures of this formula and put them higher, and DFT didn't calculate them, so one may still be lower."]}, "run_times": {"this_property": ["Our DFT code, r²SCAN single point (5 atoms, 147 k-points): 4 s on 4 vCPUs (AMD EPYC).", "Our DFT code, HSE06 single point with band energies (5 atoms, 75 k-points, bands at 1 k-point): 4 s on 16 vCPUs (AMD EPYC).", "Our DFT code, r²SCAN single point with band energies (5 atoms, 432 k-points, bands at 4 k-points): 5 s on 4 vCPUs (AMD EPYC).", "Our DFT code, r²SCAN DFPT Γ-point phonons, permittivity and Born charges with their ground state (5 atoms, 147 k-points, further k-points of its own for the field's response): 12 s on 4 vCPUs (AMD EPYC).", "pydefect, finite-size charge corrections, 10 runs: 2 to 5 s each on 4 vCPUs (AMD EPYC), summing to 31 s.", "Its runs, timed or not, include those on the perfect crystal, and the semilocal search for the defect's structures."]}}